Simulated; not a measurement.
{"formula": "NiRh5In6", "space_group": "P2/m", "property": "orbital make-up of the electronic states", "method": {"name": "r²SCAN, with Löwdin's projections of the states", "program": "our DFT code", "known_error": "In our tests on 61 crystals, our DFT code and VASP agreed within 0.05 eV on a centre and 1 point on a share nine times in ten, but another choice of orbitals often changes a share by 10 to 60% of itself, and typically moves a centre by 0.1 eV, or by 0.3 for an early metal's d and 0.7 for a metal's p."}, "notes": ["Our DFT code projects the states on free atoms' orbitals, made orthogonal by Löwdin's method, and our own script averages over energy, so counts and shares are approximate.", "A shell's centre is the mean energy of the middle 80% of its filled states, over all its element's atoms, and its marks are the means around their 10% and 90% points. Its count includes its share of the bonds, so a formally empty shell has one too.", "Energies are from the Fermi level, and states are counted down to −12 eV, or −17 for In 5s and In 5p. A shell may have gaps between its marks, so its centre is a mean and needn't be a level. Weight in a distant band can pull a mark far out, and the centre too.", "Densities of states are of both spins, and are converged to about 5%, except beside narrow peaks and in dips. Those at the Fermi level are averaged over about 0.1 eV, so beside a steep edge they take in its tail.", "The rest of the states lies in shells that aren't named, such as most elements' outer s, or in no orbital, as between the atoms. Most metals' empty p shells aren't projected on, so their neighbours' counts and shares take in part of that weight.", "These states are calculated without spin–orbit coupling, which would split In 5p."], "structure": {"cell": {"a": 4.592, "b": 6.2, "c": 7.067, "beta": 103.83}, "sites": [["Ni", "1a", 0, 0, 0], ["Rh", "1b", 0, 0.5, 0], ["Rh", "2m", 0.3233, 0, 0.668], ["Rh", "2n", 0.3282, 0.5, 0.6668], ["In", "2j", 0.5, 0.2473, 0], ["In", "4o", 0.1712, 0.249, 0.3312]], "relaxed_in": "r²SCAN", "starting_structure": "a calculated one from the Alexandria database"}, "values": {"filled_shells": {"Ni 3d": {"electrons_per_atom": 9.0, "centre_eV": -1.72, "lower_mark_eV": -3.0, "upper_mark_eV": -1.0}, "Rh 4d": {"electrons_per_atom": 8.5, "centre_eV": -2.5, "lower_mark_eV": -4.5, "upper_mark_eV": -1.2}, "In 5s": {"electrons_per_atom": 1.0, "centre_eV": -6.95, "lower_mark_eV": -9.3, "upper_mark_eV": -4.2}, "In 5p": {"electrons_per_atom": 2.0, "centre_eV": -4.19, "lower_mark_eV": -7.9, "upper_mark_eV": -1.4}}, "states_at_the_fermi_level_per_eV_per_atom": 0.35, "mean_states_per_eV_per_atom_in_ranges_from_the_fermi_level": {"−1.5 to 0 eV": 0.73, "−0.3 to 0 eV": 0.34, "0 to 0.3 eV": 0.42, "0 to 1.5 eV": 0.41}, "shares_at_the_fermi_level_percent": {"Rh 4d": 51, "In 5p": 26, "Ni 3d": 13, "In 5s": 3, "the rest": 7}, "states_at_the_fermi_level_per_eV_per_atom_of_its_element": {"Ni 3d": 0.54, "Rh 4d": 0.43, "In 5s": 0.02, "In 5p": 0.19}}, "ground_state": {"method": "r²SCAN", "program": "our DFT code", "energy_above_hull_meV_per_atom": 30, "magnetic_order": "none"}, "notes_on_the_results": {"notes": ["Within 1.5 eV of the Fermi level the density of states, per eV and atom and averaged over about 0.1 eV, is highest (2.64) at the lower end of that range. Within 1.5 eV of the Fermi level it is lowest (0.27) at the upper end of that range."]}, "run_times": {"this_property": ["Our DFT code, r²SCAN single point with density of states (12 atoms, 240 k-points, 1,650-point k-mesh for the density of states): 54 s on 16 vCPUs (AMD EPYC)."]}}